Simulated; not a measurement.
{"formula": "MgHgCd2S4", "space_group": "I-42m", "property": "point defect", "of": {"defect": "N on S's site"}, "method": {"name": "HSE06 supercell at one k-point, with the atoms held where r²SCAN+rVV10 left them after a search in PBEsol, and corrected for its size", "program": "VASP 6.6.1, with our DFT code for the band gap and the permittivities, and pydefect 0.10.1 for the correction", "known_error": "Only two deep acceptors' levels were checked, which were 0.06 and 0.13 eV deeper than measured."}, "notes": ["Charges from +3 to −1 were calculated, in a supercell of 48 atoms whose images lie 10.9 Å apart. There, at one mean-value k-point, away from Γ, VASP relaxed 15 defect structures with PBEsol, and then, with r²SCAN+rVV10, the best at each charge that the defect held. A relaxation stops, often at its first step in the second functional, once it is predicted to gain under 4 meV more in the first or 8 meV in the second, and that gain is counted. One that runs out of steps may have up to 50 meV left. The size correction (after Kumagai and Oba) uses a static permittivity of 9.7 to 10.7 by axis.", "VASP then ran HSE06 on six of the defect's structures and on the perfect cell, with the atoms held. Those are the states that were stable in r²SCAN or might become so, and the hybrid hasn't tested any other charge. The valence-band top is the perfect cell's highest level, moved by r²SCAN's step from its k-point to the true top, and the gap of 2.2 eV is HSE06's by our DFT code. These values leave out spin–orbit coupling, which hardly changes the ground state's gap.", "Each charge's spin was chosen in PBEsol, at a k-point that splits degenerate levels, so a higher one may be the true one. Only the nearest neighbours are listed, so longer bonds may be left out.", "The remaining notes are on the crystal's structure and ground state.", "The gap in r²SCAN+rVV10 is typically 20 to 30% too narrow, by our tests."], "caution": "Some of these results are doubtful; see the notes after them.", "values": {"host_band_gap_eV": 2.21, "stable_charges": [3, 2, 1, -1], "transition_levels": [{"charges": "+3/+2", "above_valence_band_eV": 0.13, "below_conduction_band_eV": 2.08}, {"charges": "+2/+1", "above_valence_band_eV": 0.47, "below_conduction_band_eV": 1.75}, {"charges": "+1/-1", "above_valence_band_eV": 0.93, "below_conduction_band_eV": 1.29}]}, "structure": {"cell": {"a": 5.8, "c": 11.644}, "sites": [["Mg", "2a", 0, 0, 0], ["Hg", "2b", 0, 0, 0.5], ["Cd", "4d", 0, 0.5, 0.25], ["S", "8i", 0.2409, 0.2409, 0.1227]], "relaxed_in": "r²SCAN+rVV10", "starting_structure": "a calculated one from the Alexandria database"}, "ground_state": {"method": "r²SCAN+rVV10", "program": "our DFT code", "energy_above_hull_meV_per_atom": 29, "magnetic_order": "none"}, "notes_on_the_results": {"notes": ["As the Fermi level rises through the gap, the defect's charge goes from +3 to +2, then +1, then −1. (+3/+2) lies 0.13 eV above the valence-band top and 2.08 eV below the conduction-band bottom. (+2/+1) lies 0.47 eV above the valence-band top and 1.75 eV below the conduction-band bottom. (+1/−1) lies 0.93 eV above the valence-band top and 1.29 eV below the conduction-band bottom. It takes more than one electron at once (negative U), and there the charge 0 lies 0.39 eV higher.", "Counting from the valence-band top, the study from r²SCAN+rVV10's energies, in the same gap, has (+3/+2) at 0.05 eV; (+2/+1) at 0.41 eV; (+1/−1) at 0.73 eV.", "At a charge of −1, it has 1 Mg at 2.01 Å, 1 Hg at 2.17 Å and 2 Cd at 2.18 Å, where S had 1 Mg at 2.44 Å, 2 Cd at 2.53 Å and 1 Hg at 2.56 Å. At a charge of +1, it has 1 S at 1.77 Å, 1 Mg at 2.05 Å and 2 Cd at 2.25 Å, where S had 1 Mg at 2.44 Å, 2 Cd at 2.53 Å and 1 Hg at 2.56 Å (of which 1 Hg is now 4.35 Å away), and lies 1.2 Å off the site, and one S atom has moved 1.2 Å towards the defect's site. At a charge of +2, with one unpaired electron and 85% of the atoms' spin on one N and one S, it has 1 S at 1.65 Å, 1 Mg at 2.13 Å and 2 Cd at 2.32 to 2.43 Å, where S had 1 Mg at 2.44 Å, 2 Cd at 2.53 Å and 1 Hg at 2.56 Å (of which 1 Hg is now 4.43 Å away), and lies 1.2 Å off the site, and one S atom has moved 1.3 Å towards the defect's site. At a charge of +3, with two unpaired electrons and 88% of the atoms' spin on one N and one S, it has 1 S at 1.56 Å, 1 Mg at 2.16 Å and 2 Cd at 2.69 Å, where S had 1 Mg at 2.44 Å, 2 Cd at 2.53 Å and 1 Hg at 2.56 Å (of which 1 Hg is now 4.40 Å away), and lies 1.3 Å off the site, and one S atom has moved 1.3 Å towards the defect's site.", "That near the valence-band top, and at so high a charge, (+3/+2) may not lie in the gap at all, given the error of the correction for the cell's size."]}, "run_times": {"this_property": ["Our DFT code, r²SCAN single point, 2 runs (8 atoms): 6 s (75 k-points) and 14 s (200 k-points) on 4 vCPUs (Intel Xeon 6975P-C).", "Our DFT code, r²SCAN single point with band energies, 3 runs (8 atoms): from 8 s (75 k-points, bands at 3 k-points) to 12 s (75 k-points, bands at 49 k-points) on 4 vCPUs, summing to 30 s.", "Our DFT code, HSE06 single point (8 atoms, 75 k-points): 26 s on 16 vCPUs (AMD EPYC).", "Our DFT code, r²SCAN DFPT Γ-point phonons, permittivity and Born charges with their ground state (8 atoms, 75 k-points, further k-points of its own for the field's response): 33 s on 16 vCPUs (AMD EPYC).", "pydefect, finite-size charge corrections, 27 runs: 2 to 4 s each on 4 vCPUs (AMD EPYC), summing to 75 s.", "Its runs, timed or not, include those on the perfect crystal, and the semilocal search for the defect's structures."]}}